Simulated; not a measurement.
{"formula": "CdZn4Se5", "space_group": "R3m", "property": "point defect", "of": {"defect": "interstitial Zn"}, "method": {"name": "HSE06 supercell at one k-point, with the atoms held where r²SCAN left them after a search in PBEsol, and corrected for its size", "program": "VASP 6.6.1, with our DFT code for the band gap and the permittivities, and pydefect 0.10.1 for the correction"}, "notes": ["Charges from +2 to 0 were calculated, in a supercell of 70 atoms whose images lie 10.7 Å apart. There, at one mean-value k-point, away from Γ, VASP relaxed seven defect structures with PBEsol, and then, with r²SCAN, the best at each charge that the defect held. A relaxation stops, often at its first step in the second functional, once it is predicted to gain under 4 meV more in the first or 8 meV in the second, and that gain is counted. One that runs out of steps may have up to 50 meV left. The size correction (after Kumagai and Oba) uses a static permittivity of 9.6 to 9.8 by axis.", "Only its likeliest places were calculated, so a lower one may have been missed. Only the nearest neighbours are listed, so longer bonds may be left out.", "A shallow level's depth isn't the hybrid's own, since the model takes its mass and permittivity from the study in r²SCAN.", "The remaining notes are on the crystal's structure and ground state.", "The gap in r²SCAN is typically 20 to 30% too narrow, by our tests."], "caution": "Some of these results are doubtful; see the notes after them.", "values": {"host_band_gap_eV": 1.91, "stable_charges": [2, 1, 0], "further_charges_may_be_stable": true, "transition_levels": [{"charges": "+2/+1", "above_valence_band_eV": 1.83, "below_conduction_band_eV": 0.07, "kind": "shallow donor"}, {"charges": "+1/0", "above_valence_band_eV": 1.89, "below_conduction_band_eV": 0.02, "kind": "shallow donor"}]}, "structure": {"cell": {"a": 4.061, "c": 50.14}, "sites": [["Cd", "3a", 0, 0, 0], ["Zn", "3a", 0, 0, 0.1979], ["Zn", "3a", 0, 0, 0.4018], ["Zn", "3a", 0, 0, 0.5958], ["Zn", "3a", 0, 0, 0.7998], ["Se", "3a", 0, 0, 0.0526], ["Se", "3a", 0, 0, 0.2468], ["Se", "3a", 0, 0, 0.4507], ["Se", "3a", 0, 0, 0.6445], ["Se", "3a", 0, 0, 0.8487]], "relaxed_in": "r²SCAN", "starting_structure": "a calculated one from the Alexandria database"}, "ground_state": {"method": "r²SCAN", "program": "our DFT code", "energy_above_hull_meV_per_atom": 17, "magnetic_order": "none"}, "notes_on_the_results": {"notes": ["VASP then ran HSE06 on three of the defect's structures and on the perfect cell, with the atoms held. Those are the states that were stable in r²SCAN or might become so, and the hybrid hasn't tested any other charge. The valence-band top is the perfect cell's highest level, moved by r²SCAN's step from its k-point to the true top, and the gap of 1.9 eV is HSE06's by our DFT code.", "As the Fermi level rises through the gap, the defect's charge goes from +2 to +1, then 0. (+2/+1) is shallow: no deeper state of its electron was found, and a hydrogen-like model with a calculated band mass of 0.13 free-electron masses binds it by roughly 0.075 eV. (+1/0) is shallow: no deeper state of its electron was found, and a hydrogen-like model with a calculated band mass of 0.13 free-electron masses binds it by roughly 0.019 eV. No negative state was found to be stable in the gap.", "Counting from the valence-band top, the study from r²SCAN's energies, in the same gap, has (+2/0) at 1.80 eV.", "At a charge of +2, it has 4 Se at 2.44 to 2.50 Å.", "No run was made at a negative charge, since the search stops where PBEsol shows no level of the defect's own for more electrons, so such a state isn't ruled out.", "The remaining notes are on the crystal's structure and ground state.", "Another structure of this formula, one from the Materials Project in space group I-4m2, lies 8 meV per atom below the crystal."], "on_the_method": {"known_error": "This sort of defect wasn't checked systematically, but donors' levels deeper than 0.1 eV were 0.3 eV from measured ones on average, and anion vacancies' 0.5 eV."}}, "run_times": {"this_property": ["Our DFT code, r²SCAN single point (10 atoms, 49 k-points): 9 s on 4 vCPUs (AMD EPYC).", "Our DFT code, HSE06 single point (10 atoms, 100 k-points): 84 s on 16 vCPUs (AMD EPYC).", "Our DFT code, r²SCAN single point with band energies (10 atoms, 100 k-points, bands at 4 k-points): 11 s on 4 vCPUs (AMD EPYC).", "Our DFT code, r²SCAN DFPT Γ-point phonons, permittivity and Born charges with their ground state (10 atoms, 121 k-points, further k-points of its own for the field's response): 79 s on 16 vCPUs (AMD EPYC).", "pydefect, finite-size charge corrections, 9 runs: 2 to 3 s each on 4 vCPUs (AMD EPYC), summing to 20 s.", "Its runs, timed or not, include those on the perfect crystal, and the semilocal search for the defect's structures."]}}